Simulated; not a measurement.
{"material": "CuGa2", "space_group": "P4/mmm (123)", "method": "Plane-wave PAW DFT in our DFT code, on a perfect, fully ordered crystal, which may really be disordered, or stable only at another pressure or temperature. The main method, r²SCAN, relaxed it at 0 K within its space group, and searched its primitive cell for a lower electronic or magnetic state. Its Fermi surface is in r²SCAN, PBEsol, LAK (the meta-GGA of Lebeda, Aschebrock and Kümmel), HSE06 and r²SCAN with spin–orbit coupling, all from that structure and any moments, with no further search. Spin–orbit coupling is left out unless it's named. The interpolated bands were cut into sheets at a row of energies, for a thermal mean at 295 K, and Chambers's formula was summed over the electrons' semiclassical orbits on them, without magnetic breakdown. Except in any section on phonons, the scattering isn't calculated. Every state is assumed to have either the same mean free path λ or the same relaxation time, whose size then cancels from the weak-field Hall coefficient.", "definitions": "The Hall tensor R is that of E = (R B) × J, and is negative for electrons. Its mean is a third of its trace. The Hall density is 1/|eR|, from that mean, and counts the carriers only for a single round pocket. ρλ is the resistivity times an equal path, and its mean is that of the mean conductivity. The Hall mobility is the size of the mean R over the mean resistivity, so in an anisotropic metal it mixes directions. It's left out where the anisotropy is extreme, or puts it above the mobility for every choice of axes. The ballistic conductance is per area of the named plane. x lies along a, y in the plane of a and b, and z at right angles to both.", "tests": "Our tests, as shares of a Hall tensor's largest component (or of 0.5e-10 m³/C, if that is more), for assumed scattering: in the main method, finer meshes and sheets moved about 4,000 metals' tensors at 0 K by a median 0.3%, about one in 100 by over 10%, and the worst by 56%. Our own sum over the triangles stands in for the orbits where the usual sheets failed, where ρλ differs over tenfold between directions, or where the tensors at 0 and 295 K lie very far apart. In PBEsol, VASP with BoltzTraP2 repeated 131 cells of up to 8 atoms within a median 2.5% for equal paths and 5% for equal times, though a tenth were over about 20% off, and the worst 73%. The finer settings moved the mean transverse magnetoresistance at 100 T nm by a median 0.3% of itself and up to 20%, where it's over 0.001%. HSE06's k-mesh is twice as coarse as the others', and neither it nor the phonons' meshes were tested.", "lab_check": "Our Hall coefficients missed their lab check, which was fixed beforehand for equal paths. In 15 nonmagnetic compounds at room temperature, two of them silicides and none an aluminide, the main method's differed from the measured ones by a median 59%, with one sign wrong, and 5 of 14 elements' signs were wrong too. For equal times the compounds' differed by 57%, with no sign wrong. With the phonons' own scattering they differed by 39%, with no sign wrong, in the 14 that gave a value. Most of the measurements are of films or were read off figures, and three doubtful ones were left out. Other studies of three of our worst misses, which we looked for only afterwards, differ from those used by up to tenfold and lie nearer to ours, so these figures may overstate our errors up to twofold.", "doubts": ["Some of these results are doubtful; see the notes after them."], "with_the_phonons'_scattering": {"method": "The linearised Boltzmann equation was solved at 295 K, at each functional's own 0 K lattice and without spin–orbit coupling, with harmonic phonons and their couplings from density-functional perturbation theory. It leaves out thermal expansion, anharmonicity, defects and all other scattering. The mean free path is ρλ over the resistivity, averaged over three axes.", "by_method": {"r²SCAN": {"Hall_coefficient_1e-10_m3_C": {"field along a": -1.14, "field along c": -0.034, "mean": -0.769}, "resistivity_uohm_cm": {"along a": 6.41, "along c": 9.34, "mean": 7.15}, "mean_free_path_nm": 14.0, "Hall_mobility_cm2_V_s": 11.0, "cell_lengths_A": [2.816, 2.816, 5.742]}, "PBEsol": {"Hall_coefficient_1e-10_m3_C": {"field along a": -0.837, "field along c": -0.072, "mean": -0.582}, "resistivity_uohm_cm": {"along a": 6.29, "along c": 8.5, "mean": 6.89}, "mean_free_path_nm": 14.0, "Hall_mobility_cm2_V_s": 8.5, "cell_lengths_A": [2.802, 2.802, 5.747]}, "RPBE": {"Hall_coefficient_1e-10_m3_C": {"field along a": -0.232, "field along c": -0.249, "mean": -0.238}, "resistivity_uohm_cm": {"along a": 8.49, "along c": 10.1, "mean": 8.97}, "mean_free_path_nm": 10.8, "Hall_mobility_cm2_V_s": 2.7, "cell_lengths_A": [2.894, 2.894, 5.913]}}, "the_resistivity's_lab_check": "This method missed its lab check. At room temperature the main method differed from the measured phonon-limited resistivities of 10 compounds by a factor of 1.6 on average (7 too low). Studies of one compound can differ by 70%. It differed from 16 less certain values, most of which include defects' resistance, by a factor of 1.9 on average (15 too low)."}, "Hall_coefficient_at_295_K_for_assumed_scattering_1e-10_m3_C": {"r²SCAN": {"equal_mean_free_paths": {"field along a": -0.479, "field along c": 0.607, "mean": -0.117}, "equal_relaxation_times": {"field along a": -0.528, "field along c": 0.158, "mean": -0.299}}, "PBEsol": {"equal_mean_free_paths": {"field along a": -0.314, "field along c": 0.468, "mean": -0.053}, "equal_relaxation_times": {"field along a": -0.352, "field along c": 0.05, "mean": -0.218}}, "LAK": {"equal_mean_free_paths": {"field along a": -0.433, "field along c": 0.719, "mean": -0.049}, "equal_relaxation_times": {"field along a": -0.44, "field along c": 0.252, "mean": -0.209}}, "HSE06": {"equal_mean_free_paths": {"field along a": -0.494, "field along c": 0.674, "mean": -0.104}, "equal_relaxation_times": {"field along a": -0.681, "field along c": 0.148, "mean": -0.405}}, "r²SCAN with spin–orbit coupling": {"equal_mean_free_paths": {"field along a": -0.483, "field along c": 0.607, "mean": -0.12}, "equal_relaxation_times": {"field along a": -0.529, "field along c": 0.156, "mean": -0.301}}}, "its_mean_for_equal_paths": {"sign": "It's within 0.05e-10 m³/C of zero in at least one method, so its sign is unsure.", "range_across_methods_1e-10_m3_C": 0.071, "as_percent_of_their_mean_size": 80.0}, "from_that_mean": {"r²SCAN": {"sign": "as of electrons", "Hall_density_1e22_per_cm3": 53.2, "Hall_density_per_atom": 8.07, "Hall_mobility_for_each_nm_of_path_cm2_V_s": 0.117}, "PBEsol": {"sign": "as of electrons", "Hall_density_1e22_per_cm3": 117.0, "Hall_density_per_atom": 17.7, "Hall_mobility_for_each_nm_of_path_cm2_V_s": 0.0555}, "HSE06": {"sign": "as of electrons", "Hall_density_1e22_per_cm3": 59.7, "Hall_density_per_atom": 9.07, "Hall_mobility_for_each_nm_of_path_cm2_V_s": 0.104}, "r²SCAN with spin–orbit coupling": {"sign": "as of electrons", "Hall_density_1e22_per_cm3": 52.2, "Hall_density_per_atom": 7.92, "Hall_mobility_for_each_nm_of_path_cm2_V_s": 0.119}}, "by_band_in_r²SCAN_for_equal_paths": {"about": "The bands near the Fermi level, upwards in energy, but for those with next to no part. Two that a screw axis sticks together on a face of the zone count as one.", "bands": [{"percent_of_the_conductivity": 18.0, "part_of_the_mean_Hall_coefficient_1e-10_m3_C": 1.37}, {"percent_of_the_conductivity": 69.0, "part_of_the_mean_Hall_coefficient_1e-10_m3_C": -0.479}, {"percent_of_the_conductivity": 13.0, "part_of_the_mean_Hall_coefficient_1e-10_m3_C": -1.01}]}, "magnetoresistance": {"about": "The rise of the resistivity in a field, in % and to no finer than 0.001, for equal paths. It depends only on the field times the path. A mean is over fields and currents along x, y and z. These values have no lab check.", "transverse_mean": {"r²SCAN": {"100 T nm": 0.84, "1000 T nm": 32.0}, "PBEsol": {"100 T nm": 0.9, "1000 T nm": 32.0}, "LAK": {"100 T nm": 0.77, "1000 T nm": 32.0}, "HSE06": {"100 T nm": 0.84, "1000 T nm": 32.0}, "r²SCAN with spin–orbit coupling": {"100 T nm": 0.83, "1000 T nm": 32.0}}, "longitudinal_mean": {"r²SCAN": {"100 T nm": 0.31, "1000 T nm": 11.0}, "PBEsol": {"100 T nm": 0.32, "1000 T nm": 11.0}, "LAK": {"100 T nm": 0.3, "1000 T nm": 11.0}, "HSE06": {"100 T nm": 0.31, "1000 T nm": 11.0}, "r²SCAN with spin–orbit coupling": {"100 T nm": 0.31, "1000 T nm": 11.0}}, "in_r²SCAN_at_100_T_nm": {"field along x": {"current along x": 0.25, "current along y": 0.7, "current along z": 1.3}, "field along y": {"current along x": 0.7, "current along y": 0.25, "current along z": 1.3}, "field along z": {"current along x": 0.54, "current along y": 0.54, "current along z": 0.43}}}, "Fermi_surface": {"r²SCAN": {"rho_lambda_1e-16_ohm_m2": {"along a": 8.96, "along c": 13.1, "mean": 10.0}, "mean_speed_1e5_m_s": 12.7, "ballistic_conductance_1e15_S_m2": {"(001)": 0.612, "(100)": 0.78, "(110)": 0.812, "(101)": 0.754, "(111)": 0.804}}, "PBEsol": {"rho_lambda_1e-16_ohm_m2": {"along a": 8.8, "along c": 11.9, "mean": 9.64}, "mean_speed_1e5_m_s": 12.3, "ballistic_conductance_1e15_S_m2": {"(001)": 0.657, "(100)": 0.799, "(110)": 0.832, "(101)": 0.78, "(111)": 0.829}}, "LAK": {"rho_lambda_1e-16_ohm_m2": {"along a": 9.17, "along c": 14.7, "mean": 10.5}, "mean_speed_1e5_m_s": 12.8, "ballistic_conductance_1e15_S_m2": {"(001)": 0.563, "(100)": 0.757, "(110)": 0.787, "(101)": 0.724, "(111)": 0.775}}, "HSE06": {"rho_lambda_1e-16_ohm_m2": {"along a": 8.95, "along c": 13.4, "mean": 10.1}, "mean_speed_1e5_m_s": 14.4, "ballistic_conductance_1e15_S_m2": {"(001)": 0.604, "(100)": 0.78, "(110)": 0.812, "(101)": 0.751, "(111)": 0.803}}, "r²SCAN with spin–orbit coupling": {"rho_lambda_1e-16_ohm_m2": {"along a": 8.96, "along c": 13.2, "mean": 10.0}, "mean_speed_1e5_m_s": 12.7, "ballistic_conductance_1e15_S_m2": {"(001)": 0.61, "(100)": 0.78, "(110)": 0.811, "(101)": 0.753, "(111)": 0.803}}}, "at_0_K": {"Hall_coefficient_1e-10_m3_C": {"r²SCAN": {"equal_mean_free_paths": {"field along a": -0.488, "field along c": 0.611, "mean": -0.122}, "equal_relaxation_times": {"field along a": -0.535, "field along c": 0.166, "mean": -0.301}}}, "largest_change_of_a_component_with_finer_meshes_and_sheets_in_r²SCAN": {"equal_mean_free_paths": {"1e-10_m3_C": 0.001, "percent_of_the_largest_component": 0.2}, "equal_relaxation_times": {"1e-10_m3_C": 0.001, "percent_of_the_largest_component": 0.2}}}, "copper_calculated_likewise": {"Hall_coefficient_at_295_K_1e-10_m3_C": {"with_the_phonons'_scattering": {"r²SCAN": -0.399, "PBEsol": -0.389, "RPBE": -0.477}, "equal_mean_free_paths": {"r²SCAN": -0.357, "PBEsol": -0.358, "LAK": -0.35, "HSE06": -0.375}, "equal_relaxation_times": {"r²SCAN": -0.452, "PBEsol": -0.453, "LAK": -0.444, "HSE06": -0.472}}, "transverse_magnetoresistance_at_100_T_nm_percent": {"r²SCAN": 0.027, "PBEsol": 0.027, "LAK": 0.027, "HSE06": 0.028}}, "structure_in_r²SCAN": {"conventional_cell": {"lengths_A": [2.8161, 2.8161, 5.7417], "angles_deg": [90.0, 90.0, 90.0]}, "primitive_vectors_A": [[2.8161, 0.0, 0.0], [0.0, 2.8161, 0.0], [0.0, 0.0, 5.7417]], "fractional_sites": [["Cu", 0.0, 0.0, 0.0], ["Ga", 0.5, 0.5, 0.2832], ["Ga", 0.5, 0.5, 0.7168]]}, "notes_on_the_results": {"doubts": ["For a field along at least one axis, the Hall coefficient's sign depends on the scattering.", "In r²SCAN its bands' parts of the mean Hall coefficient for equal paths nearly cancel, so unequal scattering could change even its sign."]}, "run_times": ["r²SCAN relaxation of the crystal, with a search for lower electronic states, in our DFT code (3 atoms): 26 s on 32 vCPUs (AMD EPYC).", "r²SCAN Fermi sheets at 295 K, with their orbits in a magnetic field, in our DFT code (3 atoms): 154 s on 16 vCPUs (Intel Xeon).", "r²SCAN Fermi sheets at 0 K, with their orbits in a magnetic field, in our DFT code, 2 runs (3 atoms): 21 to 26 s each on 16 vCPUs (AMD EPYC, Intel Xeon).", "PBEsol Fermi sheets at 295 K, with their orbits in a magnetic field, in our DFT code (3 atoms): 60 s on 16 vCPUs (AMD EPYC).", "LAK Fermi sheets at 295 K, with their orbits in a magnetic field, in our DFT code (3 atoms): 67 s on 16 vCPUs (AMD EPYC).", "HSE06 Fermi sheets at 295 K, with their orbits in a magnetic field, in our DFT code (3 atoms): 77 s on 16 vCPUs (AMD EPYC).", "r²SCAN with spin–orbit coupling Fermi sheets at 295 K, with their orbits in a magnetic field, in our DFT code (3 atoms): 188 s on 16 vCPUs (Intel Xeon).", "r²SCAN phonons and their Hall coefficient, in our DFT code (3 atoms): 656 s on 32 vCPUs (AMD EPYC 9755).", "PBEsol relaxation of the crystal, with a search for lower electronic states, in our DFT code (3 atoms): 52 s on 32 vCPUs (Intel Xeon).", "PBEsol phonons and their Hall coefficient, in our DFT code (3 atoms): 465 s on 32 vCPUs (AMD EPYC).", "RPBE relaxation of the crystal, with a search for lower electronic states, in our DFT code (3 atoms): 56 s on 32 vCPUs (Intel Xeon).", "RPBE phonons and their Hall coefficient, in our DFT code (3 atoms): 556 s on 32 vCPUs (Intel Xeon)."]}